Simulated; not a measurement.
{"formula": "RbCoFeF6", "space_group": "P-1", "property": "phonon spectrum", "method": {"name": "harmonic phonons by finite displacements in r²SCAN+U", "program": "Our DFT code for the forces and phonopy 4.13 for the interpolation, with our own scripts for the force constants and sums", "known_error": "In our tests of r²SCAN, 11 of 136 crystals with a measured structure had an imaginary mode, and in 7 crystals whose lowest mode was at 20i to 73i cm⁻¹, VASP's lay within 9 cm⁻¹ of it."}, "notes": ["The force constants are from frozen waves at 8 distinct wavevectors, on a superlattice that is at least 14 Å across.", "The LO–TO splitting is from Born charges and ε∞ found by perturbation theory in our DFT code with PBEsol+U, on the crystal as relaxed in PBEsol+U, with a U of 3.32 eV on Co and 3.5 eV on Fe, so the longitudinal modes and the highest frequency are less sure than the rest.", "The zone's boundary is listed only where a wave doubles the cell.", "The forces are those of its calculated ferrimagnetic order at 0 K.", "The dispersion's lines are in the reciprocal axes of the conventional cell, and run from Γ up to the wave that doubles the primitive cell. A point with * is interpolated, which is least sure for the lowest branches, and can make a real mode imaginary. At ζ = 0 the longitudinal modes have their shift for that direction.", "A negative frequency is an imaginary one.", "Wavevectors q are in the reciprocal axes of the conventional cell.", "The remaining notes are on the crystal's structure and ground state.", "The crystal's structure is within 0.1 Å of space group C2/m.", "In our tests on five chlorides and bromides, the gap in r²SCAN with a U was up to 1.5 eV too narrow. We have tested no fluoride, whose gap may be several eV too narrow.", "r²SCAN+U can choose the wrong magnetic order, or give one to a crystal that really has none.", "With a U, an order of the d orbitals can distort a crystal far more than it really does."], "caution": "Some of these results are doubtful; see the notes after them.", "structure": {"cell": {"a": 7.242, "b": 7.356, "c": 7.365, "alpha": 90.67, "beta": 119.38, "gamma": 119.47}, "sites": [["Rb", "2i", 0.2406, 0.6385, 0.345], ["Co", "1a", 0, 0, 0], ["Co", "1d", 0.5, 0, 0], ["Fe", "1b", 0, 0, 0.5], ["Fe", "1e", 0.5, 0.5, 0], ["F", "2i", 0.1408, 0.0727, 0.3279], ["F", "2i", 0.2409, 0.9265, 0.6689], ["F", "2i", 0.2422, 0.9146, 0.0697], ["F", "2i", 0.25, 0.3109, 0.6894], ["F", "2i", 0.2599, 0.3316, 0.0744], ["F", "2i", 0.3587, 0.6714, 0.9266]], "relaxed_in": "r²SCAN+U (U = 2.3 eV on Co and 2.5 eV on Fe)", "starting_structure": "a calculated one from the Alexandria database"}, "values": {"has_imaginary_modes": true, "most_imaginary_frequency_cm-1": -40, "most_imaginary_at": "q = (0, 1/2, 1/2)", "highest_frequency_cm-1": 604, "optical_frequencies_at_gamma_cm-1": [-22, 26, 30, 31, 38, 47, 74, 91, 95, 108, 114, 114, 115, 128, 148, 152, 162, 165, 173, 176, 178, 182, 188, 192, 195, 196, 204, 209, 269, 272, 273, 276, 315, 318, 318, 352, 362, 364, 376, 397, 398, 418, 468, 488, 492, 510, 516, 523, 529, 554, 582], "frequencies_at_zone_boundary_cm-1": {"q = (0, 1/2, 1/2)": [-40, -26, -15, 20, 37, 38, 44, 47, 80, 86, 97, 98, 101, 107, 115, 120, 136, 137, 139, 148, 153, 156, 170, 170, 191, 216, 223, 233, 237, 242, 244, 263, 267, 274, 283, 290, 297, 305, 306, 326, 386, 408, 412, 418, 441, 443, 464, 483, 485, 499, 553, 585, 587, 592], "q = (1/2, 0, 0)": [-40, -34, 15, 18, 35, 36, 42, 46, 82, 83, 92, 95, 107, 110, 112, 117, 135, 136, 146, 147, 150, 153, 172, 176, 204, 208, 221, 228, 244, 244, 256, 257, 260, 261, 292, 296, 303, 308, 331, 333, 366, 369, 426, 428, 436, 438, 460, 463, 513, 520, 562, 567, 587, 589], "q = (1/2, 1/2, 1/2)": [-39, -33, 12, 15, 37, 38, 41, 45, 80, 82, 91, 93, 108, 111, 111, 120, 136, 137, 146, 148, 150, 153, 172, 174, 204, 208, 223, 229, 246, 246, 255, 256, 260, 261, 293, 296, 302, 309, 331, 333, 361, 364, 423, 423, 442, 442, 462, 466, 505, 512, 568, 572, 588, 590], "q = (1/2, 0, 1/2)": [-23, 23, 24, 25, 33, 52, 55, 58, 61, 66, 78, 88, 97, 107, 111, 113, 136, 153, 158, 161, 162, 166, 167, 172, 174, 191, 204, 211, 215, 246, 262, 264, 269, 279, 281, 293, 301, 306, 318, 342, 374, 401, 409, 431, 440, 442, 470, 497, 501, 508, 521, 560, 587, 604], "q = (1/2, 1/2, 0)": [-23, 22, 22, 26, 34, 52, 55, 58, 61, 67, 77, 87, 97, 108, 111, 112, 136, 153, 158, 161, 161, 166, 168, 171, 174, 192, 204, 211, 215, 246, 261, 264, 269, 279, 281, 291, 300, 306, 318, 343, 373, 401, 408, 430, 440, 444, 470, 497, 504, 508, 518, 560, 587, 604], "q = (0, 0, 1/2)": [13, 21, 23, 34, 40, 43, 49, 59, 63, 76, 88, 89, 97, 99, 99, 120, 142, 145, 155, 156, 161, 167, 172, 176, 180, 196, 216, 224, 232, 242, 246, 269, 271, 275, 284, 298, 302, 312, 326, 359, 364, 376, 380, 427, 448, 455, 455, 476, 508, 522, 552, 562, 585, 595], "q = (0, 1/2, 0)": [18, 21, 22, 27, 44, 46, 49, 54, 56, 74, 88, 88, 94, 97, 103, 120, 142, 145, 153, 158, 160, 162, 175, 177, 179, 201, 218, 224, 226, 242, 245, 265, 269, 283, 286, 299, 303, 312, 327, 352, 358, 384, 388, 427, 444, 455, 456, 482, 503, 515, 555, 565, 583, 597]}, "dispersion_cm-1": {"(ζ, 0, 0)": {"ζ = 0": [0, 0, 0, 4, 30, 31, 38, 47, 51, 73, 91, 95, 108, 114, 114, 115, 128, 148, 152, 163, 172, 173, 176, 182, 186, 190, 192, 195, 200, 209, 210, 269, 272, 273, 276, 316, 318, 335, 352, 363, 369, 376, 397, 398, 418, 479, 492, 507, 516, 522, 529, 554, 571, 582], "ζ = 1/4*": [8, 20, 29, 34, 37, 41, 42, 47, 65, 66, 87, 90, 99, 101, 109, 129, 134, 143, 150, 156, 163, 167, 168, 175, 188, 199, 207, 211, 216, 230, 249, 261, 267, 269, 276, 303, 309, 327, 342, 354, 370, 375, 400, 407, 430, 463, 469, 493, 513, 519, 550, 567, 574, 587], "ζ = 1/2": [-40, -34, 15, 18, 35, 36, 42, 46, 82, 83, 92, 95, 107, 110, 112, 117, 135, 136, 146, 147, 150, 153, 172, 176, 204, 208, 221, 228, 244, 244, 256, 257, 260, 261, 292, 296, 303, 308, 331, 333, 366, 369, 426, 428, 436, 438, 460, 463, 513, 520, 562, 567, 587, 589]}, "(0, ζ, 0)": {"ζ = 0": [0, 0, 0, 18, 26, 30, 38, 46, 47, 73, 91, 95, 108, 114, 114, 115, 128, 148, 152, 162, 169, 173, 176, 180, 188, 192, 194, 196, 198, 209, 210, 269, 272, 274, 276, 316, 318, 335, 352, 362, 376, 381, 398, 399, 418, 468, 490, 510, 516, 522, 529, 554, 570, 582], "ζ = 1/4*": [15, 21, 25, 30, 39, 42, 47, 51, 61, 70, 80, 86, 99, 104, 110, 115, 136, 149, 152, 156, 165, 171, 172, 175, 186, 195, 199, 208, 215, 232, 237, 266, 268, 273, 276, 306, 311, 335, 340, 357, 373, 382, 388, 407, 431, 463, 481, 492, 505, 515, 552, 559, 575, 591], "ζ = 1/2": [18, 21, 22, 27, 44, 46, 49, 54, 56, 74, 88, 88, 94, 97, 103, 120, 142, 145, 153, 158, 160, 162, 175, 177, 179, 201, 218, 224, 226, 242, 245, 265, 269, 283, 286, 299, 303, 312, 327, 352, 358, 384, 388, 427, 444, 455, 456, 482, 503, 515, 555, 565, 583, 597]}, "(0, 0, ζ)": {"ζ = 0": [0, 0, 0, 16, 26, 30, 38, 47, 48, 73, 91, 95, 108, 114, 114, 115, 128, 148, 152, 162, 170, 173, 176, 180, 188, 192, 192, 196, 199, 209, 210, 269, 272, 274, 276, 315, 318, 347, 352, 362, 370, 376, 398, 399, 418, 468, 492, 510, 516, 523, 529, 554, 569, 582], "ζ = 1/4*": [13, 20, 28, 32, 35, 41, 44, 54, 65, 75, 79, 86, 99, 104, 106, 118, 140, 146, 153, 156, 167, 169, 170, 181, 186, 193, 196, 210, 215, 232, 235, 266, 268, 274, 275, 306, 311, 337, 343, 360, 370, 379, 382, 408, 430, 465, 480, 487, 509, 522, 549, 556, 576, 589], "ζ = 1/2": [13, 21, 23, 34, 40, 43, 49, 59, 63, 76, 88, 89, 97, 99, 99, 120, 142, 145, 155, 156, 161, 167, 172, 176, 180, 196, 216, 224, 232, 242, 246, 269, 271, 275, 284, 298, 302, 312, 326, 359, 364, 376, 380, 427, 448, 455, 455, 476, 508, 522, 552, 562, 585, 595]}}, "density_of_states": {"bin_width_cm-1": 40, "percent_of_modes": [8, 9, 10, 9, 10, 7, 9, 7, 4, 4, 4, 5, 5, 2, 6, 0], "percent_imaginary": 1.8}, "mean_frequency_cm-1": null, "zero_point_energy_meV_per_atom": null, "vibrational_entropy_J_per_K_mol_atoms": null, "isochoric_heat_capacity_J_per_K_mol_atoms": null}, "ground_state": {"method": "r²SCAN+U", "program": "our DFT code", "energy_above_hull_meV_per_atom": 12, "magnetic_order": "ferrimagnetic"}, "notes_on_the_results": {"notes": ["There are imaginary modes at 6 of the 8 wavevectors that were calculated. The lowest calculated mode is 40i cm⁻¹ at q = (0, 1/2, 1/2). It has 82% of its kinetic energy on F and 16% on Co. F moves furthest. So the crystal would distort at 0 K, unless zero-point motion prevents it. Heat can make such a structure stable, which harmonic phonons can't show.", "The optical frequencies at Γ are without the shift of the longitudinal modes, which takes none above the highest.", "The sums over the modes don't count as values, since they need every mode to be real. With every imaginary mode, which is 1.8% of all, taken as a real one of the same size, the sums over the zone give a mean frequency of 244 cm⁻¹, a zero-point energy of 45.4 meV per atom, and at 298 K an entropy of 31.1 and a heat capacity of 21.5 J/(K·mol of atoms).", "Its d or f orbitals are ordered, and how its modes split depends on which of their states the search found.", "The remaining notes are on the crystal's structure and ground state.", "The crystal's relaxation began in space group Imma with 18 atoms in the primitive cell, and didn't keep that symmetry.", "Its opposed Co and Fe moments are equal, as in an antiferromagnet, and it counts as ferrimagnetic only because no symmetry relates their sites."]}, "run_times": {"this_property": ["Our DFT code, r²SCAN+U single point, 268 runs (spin-polarised): from 39 s (18 atoms, 192 k-points) to 8.8 min (36 atoms, 96 k-points) on 16 vCPUs, summing to 15 h.", "Our DFT code, PBEsol+U single point, 4 runs (18 atoms, spin-polarised): from 20 s (3×3×3 k-mesh, light settings) to 53 s (36 k-points) on 4 vCPUs (Intel Xeon), summing to 2.4 min.", "Our DFT code, PBEsol+U single point (18 atoms, 5×5×5 k-mesh, spin-polarised): 25 s on 16 vCPUs (Intel Xeon).", "Our DFT code, PBEsol+U search for the lowest filling of the orbitals, 2 runs (18 atoms, 12 k-points, spin-polarised, light settings): 33 s to 1.8 min each on 4 vCPUs (Intel Xeon).", "Our DFT code, PBEsol+U relaxation (18 atoms, 36 k-points, spin-polarised, 5 steps): 21 s on 16 vCPUs (Intel Xeon).", "Our DFT code, PBEsol+U single point with band energies, 2 runs (18 atoms, 5×5×5 k-mesh, spin-polarised): 33 s (bands at 29 k-points) and 38 s (bands at 115 k-points) on 16 vCPUs (Intel Xeon).", "Our DFT code, PBEsol+U DFPT permittivity and Born charges with their ground state (18 atoms, 108 k-points, further k-points of its own for the field's response, spin-polarised): 14 min on 16 vCPUs (Intel Xeon).", "phonopy, phonon spectrum and thermal properties from given force constants (18 atoms): 12 s on 4 vCPUs (AMD EPYC).", "phonopy, phonon density of states from given force constants (18 atoms): 5 s on 4 vCPUs (AMD EPYC).", "phonopy, phonon dispersion from given force constants (18 atoms): 2 s on 4 vCPUs (AMD EPYC).", "Together these used 238 vCPU-hours."]}}